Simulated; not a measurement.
{"formula": "AgCuAl2S4", "space_group": "I-42m", "property": "point defect", "of": {"defect": "F on S's site"}, "method": {"name": "HSE06 supercell at one k-point, with the atoms held where r²SCAN left them after a search in PBEsol, and corrected for its size", "program": "VASP 6.6.1, with our DFT code for the band gap and the permittivities, and pydefect 0.10.1 for the correction"}, "notes": ["Charges from +1 to −3 were calculated, in a supercell of 48 atoms whose images lie 10.1 Å apart. There, at one mean-value k-point, away from Γ, VASP relaxed 19 defect structures with PBEsol, and then, with r²SCAN, the best at each charge that the defect held. A relaxation stops, often at its first step in the second functional, once it is predicted to gain under 4 meV more in the first or 8 meV in the second, and that gain is counted. One that runs out of steps may have up to 50 meV left. The size correction (after Kumagai and Oba) uses a static permittivity of 7.4 to 7.9 by axis.", "Only the nearest neighbours are listed, so longer bonds may be left out.", "The remaining notes are on the crystal's structure and ground state.", "r²SCAN puts Cu's and Ag's filled d levels too high, so such a compound's gap is typically 0.6 to 1.1 eV too narrow, and can close."], "caution": "Some of these results are doubtful; see the notes after them.", "structure": {"cell": {"a": 5.307, "c": 11.192}, "sites": [["Ag", "2a", 0, 0, 0], ["Cu", "2b", 0, 0, 0.5], ["Al", "4d", 0, 0.5, 0.25], ["S", "8i", 0.2329, 0.2329, 0.3651]], "relaxed_in": "r²SCAN", "starting_structure": "a calculated one from the Alexandria database"}, "values": {"host_band_gap_eV": 2.58, "stable_charges": [1, -1], "transition_levels": [{"charges": "+1/-1", "above_valence_band_eV": 1.5, "below_conduction_band_eV": 1.07}]}, "ground_state": {"method": "r²SCAN", "program": "our DFT code", "energy_above_hull_meV_per_atom": 39, "magnetic_order": "none"}, "notes_on_the_results": {"notes": ["VASP then ran HSE06 on three of the defect's structures and on the perfect cell, with the atoms held. Those are the states that were stable in r²SCAN or might become so, and the hybrid hasn't tested any other charge. The valence-band top is the perfect cell's highest level, moved by r²SCAN's step from its k-point to the true top, and the gap of 2.6 eV is HSE06's by our DFT code.", "As the Fermi level rises through the gap, the defect's charge goes from +1 to −1. (+1/−1) lies 1.50 eV above the valence-band top and 1.07 eV below the conduction-band bottom. It takes more than one electron at once (negative U), and there the charge 0 lies 0.45 eV higher.", "Counting from the valence-band top, the study from r²SCAN's energies, in the same gap, has (+1/−1) at 1.49 eV.", "At a charge of +1, it has 2 Al at 1.86 Å, where S had 2 Al at 2.28 Å, 1 Cu at 2.31 Å and 1 Ag at 2.51 Å (of which 1 Ag is now 3.43 Å away and 1 Cu is now 3.54 Å away), and lies 0.8 Å off the site. At a charge of −1, it has 1 Al at 1.68 Å, 1 Cu at 2.44 Å and 1 Ag at 2.66 Å, where S had 2 Al at 2.28 Å, 1 Cu at 2.31 Å and 1 Ag at 2.51 Å (of which 1 Al is now 3.39 Å away), and lies 1.3 Å off the site, and one Cu atom has moved 1.2 Å off its site.", "HSE06 often makes so wide a gap too narrow, by a few tenths of an eV or, in the widest, by over 2 eV, so levels may lie further from one edge or both than is given, and one just inside the true gap may be missed."], "on_the_method": {"known_error": "Twenty donors' levels were 0.13 eV from measured ones on average, but the eight deeper than 0.1 eV were 0.3 off and the worst 1.2."}}, "run_times": {"this_property": ["Our DFT code, r²SCAN single point (8 atoms, 75 k-points): 5 s on 4 vCPUs (Intel Xeon 6975P-C).", "Our DFT code, HSE06 single point with band energies (8 atoms, 75 k-points, bands at 2 k-points): 33 s on 16 vCPUs (AMD EPYC).", "Our DFT code, r²SCAN single point with band energies (8 atoms, 147 k-points, bands at 4 k-points): 4 s on 4 vCPUs (Intel Xeon 6975P-C).", "Our DFT code, r²SCAN DFPT Γ-point phonons, permittivity and Born charges with their ground state (8 atoms, 5×5×5 k-mesh, further k-points of its own for the field's response): 32 s on 16 vCPUs (AMD EPYC).", "pydefect, finite-size charge corrections, 22 runs: 2 to 3 s each on 4 vCPUs, summing to 54 s.", "Its runs, timed or not, include those on the perfect crystal, and the semilocal search for the defect's structures."]}}